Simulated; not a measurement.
{"formula": "RbMnF3", "space_group": "Pm-3m", "property": "infrared spectrum", "method": {"name": "r²SCAN+U (U = 1.7 eV on Mn), from the harmonic vibrations at Γ and the Born charges, with those charges from Berry phases, and with the electronic permittivity in HSE06", "program": "dft", "known_error": "In our tests of r²SCAN on 200 measured infrared and Raman lines of 41 crystals, half of the frequencies were within 1.6% and nine in ten within 7%, soft ones worst, but no intensity was compared with a measurement; none of those tests was on a magnet."}, "notes": ["In our tests HSE06's electronic permittivity was 5% below the measured one in MnO, and 7 to 25% below PBEsol+U's in four oxides.", "By symmetry, the optical modes are 3T1u, seen in infrared spectra alone; and T2u, seen in neither.", "Only a few kinds of bond are examined in naming a mode's motion, so it may also stretch others.", "The lines are at their harmonic, transverse frequencies. Stability away from Γ wasn't calculated. Intensities are areas, averaged over directions and for a mole of the formula as it's written. A relative one has the largest as 100, and is null where symmetry forbids the line. Only the main shares of the kinetic energy are given.", "The remaining notes are on the crystal's structure and ground state.", "In our tests on five chlorides and bromides, the gap in r²SCAN with a U was up to 1.5 eV too narrow. We have tested no fluoride, whose gap may be several eV too narrow.", "r²SCAN+U can choose the wrong magnetic order, or give one to a crystal that really has none."], "caution": "Some of these results are doubtful; see the notes after them.", "structure": {"cell": {"a": 4.244}, "sites": [["Rb", "1a", 0, 0, 0], ["Mn", "1b", 0.5, 0.5, 0.5], ["F", "3c", 0, 0.5, 0.5]], "relaxed_in": "r²SCAN+U (U = 1.7 eV on Mn)", "starting_structure": "a calculated one from the Materials Project"}, "values": {"infrared_active_lines": 3, "strongest_line_cm-1": 380, "its_intensity_km_per_mol": 531, "total_intensity_km_per_mol": 1086, "highest_polar_longitudinal_frequency_cm-1": 466, "lines": [{"frequency_cm-1": 106, "symmetry": "T1u", "relative_intensity": 19, "raman_active": false, "kinetic_energy": "Rb 57%, F 23%, Mn 20%"}, {"frequency_cm-1": 146, "symmetry": "T2u", "relative_intensity": null, "raman_active": false, "kinetic_energy": "F 100%"}, {"frequency_cm-1": 187, "symmetry": "T1u", "relative_intensity": 86, "raman_active": false, "kinetic_energy": "F 63%, Mn 37%"}, {"frequency_cm-1": 380, "symmetry": "T1u", "relative_intensity": 100, "raman_active": false, "kinetic_energy": "F 85%", "motion": "stretches Mn–F"}]}, "measured": ["The measured highest infrared-active phonon that isn't an LO mode is 379 cm⁻¹, at room temperature, by infrared reflectivity, on a single crystal (Dubrovin et al., arXiv:2110.13026, 2021).", "A measured frequency includes anharmonicity, which a harmonic one leaves out, and a mode that the measurement doesn't see can lie higher."], "ground_state": {"method": "r²SCAN+U", "program": "dft", "energy_above_hull_meV_per_atom": 0, "magnetic_order": "antiferromagnetic"}, "notes_on_the_results": {"notes": ["The second strongest line, at 187 cm⁻¹, is 86% as strong as the strongest, so a small error could make them change places.", "The Born charges, as means over directions and each element's atoms, are 1.24 for Rb, 2.37 for Mn and −1.20 for F. A line's dipole needn't follow from the mean Born charges, since their principal values run from −1.74 to −0.93 for F. A flat surface's strongest phonon polariton, at which the permittivity is −1, lies at 437 cm⁻¹."]}, "run_times": {"this_property": ["r²SCAN+U finite-difference Γ-point phonons with their ground state (10 atoms, 4×4×4 k-mesh, spin-polarised): 19 s on 16 vCPUs (AMD EPYC).", "r²SCAN+U single point with Berry-phase polarisation, 5 runs (10 atoms, 4×4×4 k-mesh, spin-polarised): 6 to 12 s each on 4 vCPUs (AMD EPYC), summing to 49 s.", "HSE06 single point (10 atoms, 16 k-points, spin-polarised): 9 s on 16 vCPUs (AMD EPYC).", "HSE06 DFPT permittivity and Born charges with their ground state (10 atoms, 16 k-points, further k-points of its own for the field's response, spin-polarised): 63 s on 16 vCPUs (AMD EPYC).", "Together these used 28 vCPU-minutes."]}}